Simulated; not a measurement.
{"formula": "Rb2AuCdO", "space_group": "P2_1/m", "property": "optical response and colour of a metal", "method": {"name": "r²SCAN+rVV10", "program": "dft", "known_error": "In our tests on 21 metals, its reflectance near 633 nm missed the measured one by 4 percentage points in the median, but by 19 to 28 in copper, TiN and AuAl₂, and in an earlier test by 38 in VN."}, "notes": ["The spectrum is that of independent particles, without local fields or spin–orbit coupling. The free electrons' damping isn't calculated, but taken as 0.1 eV. The transitions between bands are smeared by 0.1 eV, and their lifetimes, which would smooth peaks and dips, are left out.", "A reflectance is a flat surface's at normal incidence, and the colour is that of its mirror reflection in daylight. They and ε are means over polarisations. The film is free-standing and has that mean ε, and the sunlight is AM1.5G. The sphere is far smaller than the wavelength, and a value for a range is a mean over photon energy. The dip is the lowest clear local minimum from 390 to 750 nm, and its place is only rough.", "The lowest plasmon is taken as the first energy at which ε₁ rises through zero with an ε₂ under 2, or under 5 if that zero is sharp. The strongest peak of energy loss can lie far higher."], "caution": "Some of these results are doubtful; see the notes after them.", "values": {"unscreened_plasma_energy_of_free_electrons_eV": 2.97, "least_unscreened_plasma_energy_over_polarisations_eV": 0.73, "polarisation_of_plasmon_and_onset": "in the direction in which the crystal conducts best", "lowest_plasmon_eV": 2.42, "interband_onset_eV": null, "width_of_clear_window_above_plasmon_eV": 0.0, "reflectance_percent": {"450 nm": 26, "550 nm": 28, "633 nm": 37, "650 nm": 39}, "permittivity_at_633_nm": {"ε1": 4.8, "ε2": 1.6}, "dip_in_reflectance": {"wavelength_nm": 480, "reflectance_percent": 23}, "interband_ε2": {"0.5 eV": 2.2, "0.75 eV": 2.2, "1 eV": 1.5, "1.25 eV": 1.8, "1.5 eV": 1.1, "2 eV": 1.8, "3 eV": 5.0, "5 eV": 2.9}, "colour_CIELAB": {"L*": 61, "a*": 9, "b*": 7, "C*": 11}, "sunlight_absorbed_by_an_opaque_piece_percent": 64, "daylight_through_a_10_nm_film_percent": 73, "width_of_hyperbolic_range_eV": 1.79, "absorption_of_a_small_sphere_in_water_um2_per_um3": {"400 to 700 nm": 22, "700 to 1350 nm": 6.7}, "mean_interband_ε2_from_800_to_2500_nm": 1.8}, "structure": {"cell": {"a": 7.224, "b": 4.807, "c": 7.997, "beta": 102.47}, "sites": [["Rb", "2e", 0.0917, 0.25, 0.3648], ["Rb", "2e", 0.2129, 0.25, 0.9729], ["Au", "2e", 0.6085, 0.25, 0.3362], ["Cd", "2e", 0.5622, 0.25, 0.6863], ["O", "2e", 0.8496, 0.25, 0.8043]], "relaxed_in": "r²SCAN+rVV10", "starting_structure": "a calculated one from the Alexandria database"}, "ground_state": {"method": "r²SCAN+rVV10", "program": "dft", "energy_above_hull_meV_per_atom": 78, "magnetic_order": "none"}, "notes_on_the_results": {"notes": ["The free electrons' plasma energy is 2.97 eV (5.0 along b, 0.8 at 3° from c and 0.7 nearly perpendicular to the bc plane). The plasmon is given for light polarised in the direction in which the crystal conducts best. With the transitions between bands, the lowest plasmon lies at 2.42 eV, where that polarisation's ε₁ rises through zero and ε₂, with the free electrons' part, is 1.8.", "Up to 8 eV, the mean ε₂ of the transitions between bands has local peaks of 2.3 at 0.8 eV and 5.9 at 3.6 eV. For light polarised in the direction in which the crystal conducts best, the ε₂ of the transitions between bands is already over 1 at 0.3 eV, the lowest energy that is looked at, so no onset is given. It is over 1 at the plasmon, so no clear window, in which it would stay under 1, opens there.", "At 633 nm, by axis, ε is −2.5 + 1.5i along b, 7.7 + 1.0i at 7° from a and 9.2 + 2.3i nearly perpendicular to the ab plane. Depending on the polarisation, the reflectance runs from 23 to 63%, a contrast of 40 points.", "Between 0.5 and 5 eV, a small sphere of it in water absorbs with its most prominent peak at 1.86 eV, where its cross-section for each volume is 48 μm² per μm³ and ε is −3.4 + 1.4i for the polarisation that absorbs most. By 5 eV that cross-section has risen further, to 62. The sphere's plasmon needs ε₁ near −3.5 and a small ε₂.", "From 0.3 eV, the lowest energy that is looked at, to 2.09 eV the crystal is hyperbolic: ε₁ is negative for one polarisation and positive for another, and in both larger in size than ε₂. The loss matters least at 0.68 eV, where ε is −48 + 10i along b and 4.8 + 0.85i along a. Its upper end is set by the negative ε₁, and just beyond it ε is −1.6 + 1.7i along b.", "r²SCAN+rVV10 puts the filled d bands of Au too high, so any transitions from them begin too low, in a true metal by some tenths of an eV. Its free electrons move almost only along one direction. Such a metal often opens a gap by a Peierls distortion, which needs a larger cell or less symmetry than the relaxation allows."]}, "run_times": {"this_property": ["r²SCAN+rVV10 single point with independent-particle optics (10 atoms, 210 k-points, 105-point k-mesh for the optics, 139 bands, k·p interpolation between the k-points): 24 s on 16 vCPUs (AMD EPYC)."]}}